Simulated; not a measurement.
{"material": "HfO2 with Ba on 6.25% of the cation sites and Mo on 6.25% of the cation sites, stress-free", "wanted": "its permittivity, stiffness and piezoelectric constants", "series": ["Fluorite oxides with 2 Ba on cation sites and 2 Mo on cation sites, in a cell of 32 formula units, stress-free: the host changes", "HfO2 with 2 X on cation sites and 2 Mo on cation sites, in a cell of 32 formula units, stress-free: the element X changes", "HfO2 with n Ba on cation sites and n Mo on cation sites, in a cell of 32 formula units, stress-free: the number n changes"], "method": "Plane-wave PAW DFT in our DFT code, at 0 K, in a neutral periodic cell of 32 formula units, Hf28Ba2Mo2O64, with a smooth cutoff centred at 570 eV (510 in HSE06). Structures were searched with the learned potential PET-MAD, and relaxed on the forces of r²SCAN+rVV10. The cations are in one fixed quasi-random arrangement. The search for the tetragonal phase leans against forms in which Hf and Zr lose their eighth bond, so such a form can lie lower. The cell's edges are relaxed and its angles held, but for the monoclinic one. Values in r²SCAN, PBEsol, LDA and HSE06 are each relaxed again in that functional, on its own lattice. Gaps are between the last filled and the first empty level on four k-points that include Γ, after a search for lower electronic states. Optical permittivities and Born charges are by perturbation theory, on k-points that our DFT code refines. The ions' harmonic response, the stiffness and the Berry phases are by finite differences on the k-point (¼, ¼, ¼), and in HSE06 on those four points.", "definitions": "Permittivities are relative and at fixed strain, stiffnesses are at fixed field, and piezoelectric constants are the proper ones. All are those of one domain, with no part from moving walls, hopping defects or a change of phase. Axes 1, 2 and 3 are x, y and z, which lie along or near each cell's a, b and c. In the polar phase a is the long axis, and c points along the polarisation as counted from the fluorite structure. The tetragonal phase has a cell like the fluorite's, and its fourfold axis is that of its largest shift, which is usually a. d33f is along c, with the plane across it clamped. A mean is a third of the trace. The effective polar frequency is that at which one vibration with all the Born charges' strength would give the ions' part of the permittivity. The shifts are means along axis 3, for a field or a strain along it, and linearity is tested only there. Coordinations are Hoppe's effective ones.", "known_errors": ["Mean errors of r²SCAN+rVV10 against measurements at room temperature, with marks that were set beforehand: monoclinic and polar fluorites' static permittivity, 17% on 4 values (mark 25%); bulk yttria-stabilised zirconia's static permittivity, 21% on 4 values (mark 20%) and 44% on 1 change with doping, which misses; doped tetragonal and cubic films' static permittivity, 41% on 6 values (mark 25%), which misses; yttria-stabilised zirconia's optical permittivity, 9% on 1 value (mark 10%).", "For HfO2 and its alloys alone, the sizes were off by these amounts: static permittivity −31 to +145% (8 values).", "For ZrO2 and its alloys alone, the sizes were off by these amounts: static permittivity −11 to +27% (6 values); optical permittivity +9% (1 value).", "Laboratories differ by up to about half on these permittivities. Stiffnesses, piezoelectric constants, strained films and uncompensated vacancies weren't checked against measurements.", "Against denser k-meshes, in one or two doped cells, the semilocal permittivities, stiffnesses and e33 moved by 0.2% at most, and the shears' e by under 2%, but the one k-point splits tetragonal HfO2's two equal principal values by up to 6%.", "In 16 polar cells VASP, along our DFT code's patterns of shifts, differed on average by 2.9% in the ions' part of ε33, 3.7% in e33 and 0.6% in C33.", "In 3 doped hafnias, the standard deviation between two or three quasi-random arrangements was 0 to 2% in the monoclinic phase's mean static permittivity, 1 to 5% in the polar one's, 18 to 39% in the tetragonal one's and 7 to 43% in e33.", "In 5 doped zirconias, the standard deviation between two or three quasi-random arrangements was 0 to 1% in the monoclinic phase's mean static permittivity, 1 to 10% in the polar one's, 2 to 7% in the tetragonal one's and 3 to 32% in e33."], "doubts": ["Some of these results are doubtful; see the notes after them."], "phases": {"polar orthorhombic (Pca2₁)": {"mean_static_permittivity": {"r²SCAN+rVV10": 27.9, "r²SCAN": 31.1, "PBEsol": 29.2, "LDA": 26.6}, "static_permittivity_11_22_33": {"r²SCAN+rVV10": [22.3, 31.4, 30.1], "r²SCAN": [22.1, 34.1, 37.2], "PBEsol": [23.7, 33.3, 30.5], "LDA": [22.8, 30.3, 26.7]}, "mean_optical_permittivity": {"r²SCAN+rVV10": 4.97, "r²SCAN": 4.86, "PBEsol": 5.43, "LDA": 5.49}, "e33_C_per_m2": {"r²SCAN+rVV10": -2.33, "r²SCAN": -2.6, "PBEsol": -2.06, "LDA": -1.97}, "e31_C_per_m2": {"r²SCAN+rVV10": -3.57, "r²SCAN": -4.17, "PBEsol": -3.14, "LDA": -2.16}, "e32_C_per_m2": {"r²SCAN+rVV10": -1.99, "r²SCAN": -2.1, "PBEsol": -1.76, "LDA": -1.41}, "e15_C_per_m2": {"r²SCAN+rVV10": -0.34, "r²SCAN": -0.57, "PBEsol": -0.31, "LDA": -0.19}, "e24_C_per_m2": {"r²SCAN+rVV10": 0.67, "r²SCAN": 0.78, "PBEsol": 0.69, "LDA": 0.83}, "d33_pm_per_V": {"r²SCAN+rVV10": -4.0, "r²SCAN": -5.2, "PBEsol": -3.4, "LDA": -4.2}, "d31_pm_per_V": {"r²SCAN+rVV10": -13.0, "r²SCAN": -21.5, "PBEsol": -10.9, "LDA": -4.9}, "d32_pm_per_V": {"r²SCAN+rVV10": -0.4, "r²SCAN": 0.4, "PBEsol": -0.4, "LDA": -0.2}, "d15_pm_per_V": {"r²SCAN+rVV10": -4.2, "r²SCAN": -11.5, "PBEsol": -4.0, "LDA": -2.2}, "d24_pm_per_V": {"r²SCAN+rVV10": 8.7, "r²SCAN": 13.9, "PBEsol": 9.6, "LDA": 10.7}, "d33f_pm_per_V": {"r²SCAN+rVV10": -6.95, "r²SCAN": -8.1, "PBEsol": -6.25, "LDA": -5.85}, "C11_C22_C33_GPa": {"r²SCAN+rVV10": [250, 343, 341], "r²SCAN": [192, 300, 332], "PBEsol": [256, 332, 334], "LDA": [333, 365, 347]}, "C23_C13_C12_GPa": {"r²SCAN+rVV10": [120, 75, 103], "r²SCAN": [105, 54, 69], "PBEsol": [121, 84, 107], "LDA": [140, 113, 144]}, "C44_C55_C66_GPa": {"r²SCAN+rVV10": [81, 69, 104], "r²SCAN": [67, 47, 80], "PBEsol": [75, 65, 98], "LDA": [82, 78, 113]}, "Hill_bulk_and_shear_moduli_GPa": {"r²SCAN+rVV10": [166, 91], "r²SCAN": [133, 73], "PBEsol": [168, 86], "LDA": [204, 96]}, "gap_eV": {"r²SCAN+rVV10": 2.0, "r²SCAN": 2.19, "PBEsol": 1.76, "LDA": 1.69}, "lattice_constants_A": {"r²SCAN+rVV10": [5.274, 5.078, 5.103], "r²SCAN": [5.332, 5.093, 5.123], "PBEsol": [5.268, 5.076, 5.101], "LDA": [5.21, 5.035, 5.055]}, "no_value": {"HSE06": "It relaxed to a structure nearer to the Pbcn phase. It ended 0.21 Å rms from the pure Pbcn phase, with 1 atom over 0.7 Å from its sites, and 5% of the way to the monoclinic phase."}, "what_explains_them_in_r²SCAN+rVV10": {"volume_per_cation_site_A3": 34.17, "density_g_per_cm3": 9.852, "by_element": {"Ba": {"coordination": 7.0, "bond_A": 2.503, "bader_charge_e": 1.55, "mean_born_charge_e": 2.92, "shift_against_O_pm_per_MV_per_cm": 1.18, "shift_against_O_pm_per_percent_of_strain": -2.91}, "Hf": {"coordination": 6.5, "bond_A": 2.129, "bader_charge_e": 2.72, "mean_born_charge_e": 5.27, "shift_against_O_pm_per_MV_per_cm": 1.07, "shift_against_O_pm_per_percent_of_strain": -1.43}, "Mo": {"coordination": 5.5, "bond_A": 1.936, "bader_charge_e": 2.83, "mean_born_charge_e": 6.26, "shift_against_O_pm_per_MV_per_cm": 1.26, "shift_against_O_pm_per_percent_of_strain": -2.17}, "O": {"coordination": 3.1, "bond_A": 2.111, "bader_charge_e": -1.33, "mean_born_charge_e": -2.59}}, "largest_shear_stress_that_the_held_shape_leaves_GPa": 0.8, "anions'_mean_polar_shift_A": 0.265, "effective_polar_frequency_per_cm": 263, "ions'_part_of_the_permittivity_33": {"linear": 25.1, "between fields of ±1 MV/cm": 25.3}, "with_the_ions_clamped": {"e33_C_per_m2": 0.61, "C33_GPa": 437}, "ions'_part_of_e33_C_per_m2": {"linear": -2.94, "between strains of ±0.5%": -2.96}}}, "tetragonal (P4₂/nmc)": {"mean_static_permittivity": {"r²SCAN+rVV10": 33.7, "r²SCAN": 33.9, "PBEsol": 36.3, "LDA": 37.0, "HSE06": 32.7}, "static_permittivity's_principal_values": {"r²SCAN+rVV10": [23.1, 35.5, 42.6], "r²SCAN": [23.1, 37.4, 41.3], "PBEsol": [24.3, 37.9, 46.6], "LDA": [24.2, 38.5, 48.2], "HSE06": [22.9, 35.4, 39.7]}, "mean_optical_permittivity": {"r²SCAN+rVV10": 4.85, "r²SCAN": 4.81, "PBEsol": 5.29, "LDA": 5.36, "HSE06": 4.47}, "Hill_bulk_and_shear_moduli_GPa": {"r²SCAN+rVV10": [193, 49]}, "gap_eV": {"r²SCAN+rVV10": 2.4, "r²SCAN": 2.44, "PBEsol": 2.14, "LDA": 2.14, "HSE06": 3.72}, "lattice_constants_A": {"r²SCAN+rVV10": [5.208, 5.143, 5.114], "r²SCAN": [5.231, 5.154, 5.13], "PBEsol": [5.201, 5.139, 5.113], "LDA": [5.143, 5.095, 5.066], "HSE06": [5.229, 5.154, 5.13]}, "share_of_Hf_and_Zr_with_eight_bonds_of_those_that_vacancies_allow": {"r²SCAN+rVV10": 0.5, "r²SCAN": 0.46, "PBEsol": 0.46, "LDA": 0.5, "HSE06": 0.5}, "what_explains_them_in_r²SCAN+rVV10": {"volume_per_cation_site_A3": 34.24, "density_g_per_cm3": 9.833, "by_element": {"Ba": {"coordination": 7.9, "bond_A": 2.556, "bader_charge_e": 1.55, "mean_born_charge_e": 2.88, "shift_against_O_pm_per_MV_per_cm": 1.46}, "Hf": {"coordination": 6.5, "bond_A": 2.134, "bader_charge_e": 2.73, "mean_born_charge_e": 5.27, "shift_against_O_pm_per_MV_per_cm": 1.29}, "Mo": {"coordination": 4.2, "bond_A": 1.815, "bader_charge_e": 2.81, "mean_born_charge_e": 5.88, "shift_against_O_pm_per_MV_per_cm": 0.67}, "O": {"coordination": 3.0, "bond_A": 2.104, "bader_charge_e": -1.33, "mean_born_charge_e": -2.58}}, "largest_shear_stress_that_the_held_shape_leaves_GPa": 0.4, "anions'_mean_tetragonal_shift_along_a_b_c_A": [0.26, 0.14, 0.07], "effective_polar_frequency_per_cm": 230, "ions'_part_of_the_permittivity_33": {"linear": 30.5, "between fields of ±1 MV/cm": 30.6}}}, "monoclinic (P2₁/c)": {"mean_static_permittivity": {"r²SCAN+rVV10": 22.7, "r²SCAN": 23.2, "PBEsol": 24.0, "LDA": 22.2, "HSE06": 22.4}, "static_permittivity's_principal_values": {"r²SCAN+rVV10": [18.1, 23.7, 26.3], "r²SCAN": [18.1, 23.9, 27.6], "PBEsol": [19.2, 24.6, 28.2], "LDA": [18.0, 22.1, 26.4], "HSE06": [17.2, 22.7, 27.5]}, "mean_optical_permittivity": {"r²SCAN+rVV10": 4.73, "r²SCAN": 4.68, "PBEsol": 5.18, "LDA": 5.36, "HSE06": 4.33}, "Hill_bulk_and_shear_moduli_GPa": {"r²SCAN+rVV10": [176, 62]}, "gap_eV": {"r²SCAN+rVV10": 2.13, "r²SCAN": 2.2, "PBEsol": 1.8, "LDA": 1.5, "HSE06": 3.46}, "lattice_constants_A": {"r²SCAN+rVV10": [5.402, 5.171, 5.157], "r²SCAN": [5.433, 5.19, 5.158], "PBEsol": [5.377, 5.167, 5.176], "LDA": [5.245, 5.094, 5.184], "HSE06": [5.442, 5.196, 5.15]}, "what_explains_them_in_r²SCAN+rVV10": {"angles_deg": [90.0, 90.0, 97.5], "volume_per_cation_site_A3": 35.7, "density_g_per_cm3": 9.43, "by_element": {"Ba": {"coordination": 6.5, "bond_A": 2.496, "bader_charge_e": 1.55, "mean_born_charge_e": 2.93, "shift_against_O_pm_per_MV_per_cm": 0.76}, "Hf": {"coordination": 6.3, "bond_A": 2.115, "bader_charge_e": 2.72, "mean_born_charge_e": 5.22, "shift_against_O_pm_per_MV_per_cm": 0.74}, "Mo": {"coordination": 5.2, "bond_A": 1.893, "bader_charge_e": 2.88, "mean_born_charge_e": 6.57, "shift_against_O_pm_per_MV_per_cm": 0.96}, "O": {"coordination": 3.0, "bond_A": 2.093, "bader_charge_e": -1.33, "mean_born_charge_e": -2.58}}, "largest_shear_stress_that_the_held_shape_leaves_GPa": 3.2, "effective_polar_frequency_per_cm": 293, "ions'_part_of_the_permittivity_33": {"linear": 18.8, "between fields of ±1 MV/cm": 18.9}}}}, "changes": {"from": "HfO2, stress-free", "the polar phase's mean static permittivity": {"r²SCAN+rVV10": 7.0, "r²SCAN": 9.5, "PBEsol": 6.9, "LDA": 5.5, "methods_agree_on_the_sign": "yes"}, "the polar phase's e33, in C/m²": {"r²SCAN+rVV10": -0.93, "r²SCAN": -1.33, "PBEsol": -0.72, "LDA": -0.5, "methods_agree_on_the_sign": "yes"}, "the polar phase's d33 with its plane clamped, in pm/V": {"r²SCAN+rVV10": -3.53, "r²SCAN": -5.0, "PBEsol": -2.83, "LDA": -2.21, "methods_agree_on_the_sign": "yes"}, "the tetragonal phase's mean static permittivity": {"r²SCAN+rVV10": -45.9, "r²SCAN": -88.2, "PBEsol": -49.1, "LDA": -19.2, "HSE06": -48.6, "methods_agree_on_the_sign": "yes"}, "the monoclinic phase's mean static permittivity": {"r²SCAN+rVV10": 5.4, "r²SCAN": 5.6, "PBEsol": 5.8, "LDA": 4.7, "HSE06": 5.4, "methods_agree_on_the_sign": "yes"}}, "r²SCAN+rVV10_structure_of_the_polar_phase": {"cell_A": [[10.549, 0.0, 0.0], [0.0, 10.157, 0.0], [0.0, 0.0, 10.206]], "fractional_positions": {"Ba": "0.9928 0.0009 0.9973; 0.4963 0.5024 0.5037", "Hf": "0.9831 0.9906 0.4996; 0.0136 0.7524 0.7456; 0.0140 0.7571 0.2510; 0.9901 0.4924 0.9987; 0.9847 0.4901 0.4995; 0.0187 0.2568 0.7411; 0.0188 0.2612 0.2561; 0.7632 0.9878 0.7516; 0.7650 0.9909 0.2524; 0.7380 0.7605 0.0078; 0.7342 0.7662 0.5021; 0.7691 0.4944 0.2425; 0.7273 0.2606 0.0024; 0.7381 0.2474 0.4955; 0.4823 0.9905 0.0002; 0.4859 0.9945 0.5053; 0.5058 0.7644 0.7535; 0.5170 0.7619 0.2456; 0.4850 0.4940 0.0006; 0.5113 0.2539 0.7523; 0.2626 0.9878 0.7496; 0.2618 0.9891 0.2476; 0.2327 0.7503 0.9960; 0.2287 0.7611 0.4975; 0.2638 0.4874 0.7520; 0.2663 0.4943 0.2483; 0.2347 0.2588 0.0012; 0.2357 0.2561 0.5024", "Mo": "0.7694 0.4872 0.7506; 0.5101 0.2560 0.2515", "O": "0.8559 0.8334 0.8615; 0.8792 0.8546 0.6229; 0.8684 0.8597 0.3776; 0.8649 0.8383 0.1380; 0.9309 0.5732 0.8062; 0.8088 0.5814 0.5868; 0.9291 0.5915 0.3239; 0.8180 0.5859 0.0663; 0.8515 0.3609 0.8676; 0.8913 0.3531 0.6200; 0.8587 0.3615 0.3741; 0.8894 0.3582 0.1215; 0.9163 0.1013 0.7868; 0.8118 0.0841 0.5604; 0.9290 0.0974 0.3247; 0.7953 0.1055 0.0909; 0.6154 0.8777 0.8775; 0.6283 0.9207 0.6261; 0.6159 0.8892 0.3782; 0.6303 0.9017 0.1246; 0.6911 0.6239 0.8224; 0.5852 0.6927 0.5951; 0.6783 0.6483 0.3337; 0.5729 0.6608 0.0699; 0.6105 0.3909 0.8730; 0.6638 0.3769 0.6435; 0.6131 0.3668 0.3488; 0.6319 0.3967 0.1206; 0.6693 0.1450 0.8407; 0.5624 0.1708 0.5696; 0.6689 0.1485 0.3261; 0.5537 0.1682 0.0888; 0.3652 0.8592 0.8796; 0.3833 0.8603 0.6283; 0.3651 0.8663 0.3764; 0.3905 0.8571 0.1241; 0.4338 0.5944 0.8231; 0.2985 0.6092 0.5940; 0.4224 0.6020 0.2913; 0.3158 0.5843 0.0625; 0.3671 0.3598 0.8819; 0.3674 0.3379 0.6385; 0.3655 0.3388 0.3590; 0.3924 0.3527 0.1292; 0.4279 0.0899 0.8229; 0.3178 0.0863 0.5678; 0.4394 0.1036 0.3146; 0.3168 0.0867 0.0702; 0.1309 0.8709 0.8561; 0.1291 0.8942 0.6192; 0.1109 0.8950 0.3724; 0.1509 0.8710 0.1359; 0.1654 0.6361 0.8345; 0.0546 0.6630 0.5661; 0.1777 0.6546 0.3278; 0.0594 0.6615 0.0707; 0.1106 0.3804 0.8768; 0.1321 0.3981 0.6240; 0.1176 0.3929 0.3780; 0.1378 0.4118 0.1225; 0.1759 0.1484 0.8304; 0.0713 0.1591 0.5697; 0.1843 0.1521 0.3300; 0.0877 0.1823 0.0971"}}, "notes_on_the_results": {"doubts": ["The polar phase's softest strain has a modulus of 65 GPa in r²SCAN+rVV10, 42 GPa in r²SCAN, 61 GPa in PBEsol and 74 GPa in LDA, so the constants d that involve it are uncertain.", "In every method the tetragonal cell has distorted with the cell's own period, and only 46 to 50% of the Hf and Zr that could have eight bonds keep them. That can halve its permittivity."]}, "run_times": ["one phase's search with PET-MAD, and its r²SCAN+rVV10 relaxations in our DFT code, 6 runs (96 atoms): 181 to 870 s each on 8 vCPUs (AMD EPYC, Intel Xeon).", "r²SCAN+rVV10 relaxations and responses to fields and strains, for 3 phases, in our DFT code (96 atoms): 5,756 s on 16 vCPUs (Intel Xeon).", "the phases relaxed again in r²SCAN, in our DFT code, with steps from PET-MAD (96 atoms): 360 s on 8 vCPUs (AMD EPYC).", "r²SCAN relaxations and responses to fields and strains, for 3 phases, in our DFT code (96 atoms): 1,986 s on 16 vCPUs (AMD EPYC).", "the phases relaxed again in PBEsol, in our DFT code, with steps from PET-MAD (96 atoms): 207 s on 8 vCPUs (Intel Xeon).", "PBEsol relaxations and responses to fields and strains, for 3 phases, in our DFT code (96 atoms): 4,557 s on 16 vCPUs (Intel Xeon).", "the phases relaxed again in LDA, in our DFT code, with steps from PET-MAD (96 atoms): 347 s on 8 vCPUs (Intel Xeon).", "LDA relaxations and responses to fields and strains, for 3 phases, in our DFT code (96 atoms): 1,397 s on 16 vCPUs (Intel Xeon).", "HSE06 relaxations and responses to fields and strains, for 3 phases, in our DFT code (96 atoms): 18,617 s on 16 vCPUs (Intel Xeon)."]}